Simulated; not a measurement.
{"material": "amorphous SiO₂/largely crystalline HfO₂ with an oxide layer of 75% Dy and 25% Ba", "family": "dipole layers between amorphous silica and largely crystalline hafnia", "design": {"dopant": "Dy", "codopant": "Ba", "share": 25}, "added_cations_1e14_per_cm2": {"Ba": 1.81, "Dy": 5.44}, "method": "Learned potentials made this structure. NEP89 quenched the two films, and PET-MAD relaxed them, and then, with every mass set to 25 u, melted the middle of the stack at 5000 K, held it at 3200 K for 4.5 ps, cooled it to 1400 K in 9 ps and then to 100 K, and relaxed it. r²SCAN in our DFT code at 500 eV (PAW, Γ point, dipole correction) then relaxed it for up to 12 steps, towards 0.12 eV/Å. Atoms tagged 0 stayed where the potentials put them, and those tagged 2 moved as one body. The undoped stacks' and crystalline oxides' values were calculated beforehand in our DFT code, with the same PAW files. A threshold shift is the vacuum step of a blank, which is the same stack with a layer of HfO₂, less this stack's. The learned potential is poor for open 4f shells, so it melted Y in place of Dy, and only the DFT relaxation tells the two apart. There Dy is trivalent, with its 4f electrons held in the core, so their levels are left out of the gap.", "check_against_measurements": "This method missed its check: for six elements, differences between mean shifts were 0.32 V off, where 0.25 was allowed and predicting no change gives 0.44. That supports a large change's direction, and not its size. The other quantities are unchecked. No measured shift was compared for Ba. Measured with Dy alone, in other stacks: about −0.25 V from a 1 nm cap, of which an unknown share reached the interface (Van Elshocht et al., Journal of Vacuum Science and Technology B 27, 209, 2009).", "limits": "There is no silicon channel, gate metal or fixed charge, and the layer was put at the interface by hand. The potentials have no explicit long-range electrostatics. PET-MAD's energies favour large dipoles more than r²SCAN's do, so it probably exaggerates differences between layers. The slab's free faces can set its gap. The melt's height is fixed by an assumed volume for each oxide, which the added thickness mostly repeats.", "note": "This is one small glass. Its step scatters from glass to glass by 0.6 to 1.2 V, depending on the layer, so only the mean of many is a prediction. A state's shares are as our DFT code divides it among the atoms, and another division would give other shares.", "caution": "Some of these results are doubtful; see the notes after them.", "zero_of_the_shifts": "The blank only adds HfO₂ to HfO₂, which should shift nothing, yet its vacuum step lies 0.26 ± 0.05 V from that of the stack with no layer, for an unknown cause. So the zero of these shifts is unsure by about that much, and those from the blank were mostly more negative than the measured ones.", "threshold_shift_of_all_cells_V": {"mean": -0.667, "standard_error": 0.075, "cells": 128, "mean_from_the_stack_with_no_layer": -0.402}, "r2SCAN": {"vacuum_step_hafnia_less_silica_eV": -1.791, "slab_gap_eV": 3.893, "highest_filled_state_shares": {"O": 0.95, "Si": 0.03, "Hf": 0.0, "Dy": 0.01, "Ba": 0.01}, "lowest_empty_state_shares": {"O": 0.39, "Si": 0.0, "Hf": 0.61, "Dy": 0.0, "Ba": 0.0}, "threshold_shift_V": 0.425, "largest_force_left_eV_per_angstrom": 0.41, "dopants": {"Ba": {"effective_coordination_number": 5.39, "oxygen_bond_angstrom": 2.737, "share_of_its_oxygens_on_Si": 0.64, "share_of_its_oxygens_on_Hf": 0.27}, "Dy": {"effective_coordination_number": 5.01, "oxygen_bond_angstrom": 2.255, "share_of_its_oxygens_on_Si": 0.5, "share_of_its_oxygens_on_Hf": 0.58}}, "Si_O_Si_bridges": 41, "oxygens_on_one_Si": 15, "O_O_bonds": 0}, "structure_from_the_learned_potentials": {"cell_angstrom": [10.5, 10.5, 29.0], "elements": "O O O O O Si Si O Si Si Si Si O O O O O O Si O O O Si O Si Si O Si Si O O O O O O Si O O O O Si O O O O Si Si Si O O O Si Si Si O O O O O O O Si O O O Si O O Si Si O O Hf O O O Hf Hf O O O O Hf O O Hf O O Hf O Hf O O O Hf O O O O O Hf Hf O O O O O O O Hf O O O O O O O Hf Hf Hf Hf O O O O O Hf O O Hf Hf O O Hf Hf O O Hf Hf O Hf Hf O O O O O Dy O Ba O Ba O Dy O O O Dy O Dy Dy O Dy", "tags": "0001110111010010110000111011001110100011000101001010110000100111100011111221121121211121112222111222211222222112111211222111222222121121121112211111111111111111111", "positions_angstrom": [[0.65, 7.372, 8.515], [7.923, 1.244, 8.743], [8.606, 9.774, 5.73], [3.307, 4.488, 13.396], [2.792, 0.259, 11.051], [7.748, 6.91, 9.919], [7.054, 9.508, 6.173], [6.564, 7.792, 10.555], [7.982, 2.829, 9.062], [5.072, 7.864, 11.148], [3.577, 5.791, 7.105], [4.568, 0.498, 11.168], [9.646, 9.429, 8.038], [1.666, 3.479, 5.178], [9.089, 7.795, 10.036], [0.365, 2.667, 7.276], [8.836, 3.068, 14.736], [2.053, 5.744, 11.013], [6.63, 6.561, 6.908], [2.725, 1.775, 6.8], [2.504, 6.864, 6.506], [7.392, 6.573, 8.353], [4.906, 3.923, 16.174], [0.512, 1.503, 11.209], [10.31, 2.456, 15.057], [6.426, 0.661, 8.481], [5.616, 0.318, 9.842], [9.6, 2.413, 11.424], [10.016, 9.482, 6.47], [9.395, 3.806, 5.406], [9.295, 2.989, 9.943], [7.997, 5.622, 10.909], [6.296, 3.062, 15.961], [0.58, 0.2, 6.287], [0.193, 3.004, 16.495], [1.262, 1.297, 7.29], [8.175, 3.65, 7.719], [7.003, 2.709, 5.479], [6.566, 3.271, 9.741], [4.041, 7.219, 10.089], [0.353, 3.848, 6.13], [1.536, 0.612, 8.718], [5.041, 6.431, 7.197], [4.27, 2.146, 10.686], [3.737, 4.37, 6.36], [8.703, 5.249, 12.363], [5.783, 1.675, 5.788], [3.136, 2.977, 5.794], [10.32, 0.828, 14.977], [4.432, 2.27, 5.061], [5.289, 5.192, 15.204], [7.929, 3.869, 6.132], [3.315, 5.764, 10.075], [1.362, 0.39, 10.304], [6.676, 9.743, 7.746], [6.801, 7.912, 6.003], [5.627, 1.62, 7.423], [6.175, 0.134, 5.347], [4.64, 9.31, 11.606], [0.434, 5.36, 6.746], [0.163, 8.031, 6.053], [10.267, 8.532, 9.243], [0.57, 9.44, 10.349], [1.598, 5.411, 15.021], [9.716, 6.344, 12.93], [0.928, 6.899, 6.959], [2.892, 5.455, 8.537], [7.207, 5.324, 6.021], [5.324, 3.315, 10.774], [2.35, 4.028, 14.642], [4.545, 4.777, 10.699], [3.417, 3.347, 15.743], [10.433, 2.744, 18.411], [1.617, 0.194, 21.926], [10.361, 8.3, 23.936], [1.684, 3.907, 18.318], [6.917, 7.551, 18.244], [3.364, 1.611, 22.409], [10.351, 9.351, 20.064], [7.093, 7.046, 16.339], [6.866, 0.241, 23.881], [10.332, 1.399, 20.221], [10.362, 6.86, 22.412], [3.393, 9.399, 20.037], [4.882, 1.392, 18.251], [8.562, 5.132, 19.761], [5.113, 7.974, 22.122], [5.512, 9.054, 18.638], [1.616, 10.458, 19.788], [1.636, 9.06, 18.329], [5.114, 9.447, 23.511], [8.625, 5.446, 21.926], [3.364, 0.242, 23.882], [8.61, 7.972, 22.124], [3.238, 2.647, 18.645], [3.325, 1.393, 20.293], [1.847, 8.17, 13.928], [6.86, 8.3, 23.939], [5.113, 2.725, 22.119], [6.865, 5.49, 23.881], [5.114, 4.197, 23.509], [1.616, 5.297, 19.79], [10.306, 4.107, 19.945], [10.366, 5.491, 23.886], [3.364, 5.492, 23.884], [3.364, 8.302, 23.937], [8.625, 0.194, 21.926], [1.616, 5.444, 21.927], [10.366, 0.24, 23.884], [5.249, 5.086, 13.14], [10.44, 6.608, 20.286], [8.614, 2.723, 22.124], [3.338, 6.611, 20.251], [8.757, 6.518, 18.344], [8.343, 9.114, 18.446], [1.613, 7.972, 22.125], [3.578, 8.177, 16.576], [3.499, 7.961, 18.567], [3.362, 6.862, 22.411], [6.861, 6.861, 22.412], [1.614, 9.447, 23.511], [1.605, 6.62, 18.212], [1.621, 1.374, 18.335], [4.796, 3.993, 17.805], [5.118, 0.198, 21.926], [10.366, 3.05, 23.933], [8.614, 9.446, 23.511], [6.862, 3.051, 23.935], [1.617, 2.723, 22.122], [1.616, 4.196, 23.511], [10.365, 7.897, 18.62], [3.366, 3.05, 23.936], [6.888, 6.602, 20.211], [5.104, 5.236, 19.818], [6.863, 1.613, 22.41], [6.754, 4.021, 19.818], [8.848, 1.202, 18.029], [8.617, 4.196, 23.511], [5.01, 0.116, 19.791], [6.906, 1.021, 20.126], [8.772, 0.111, 19.798], [10.365, 1.609, 22.409], [5.115, 5.447, 21.925], [3.451, 4.06, 20.074], [8.563, 3.919, 17.945], [10.219, 8.3, 16.583], [9.612, 3.866, 12.229], [7.027, 1.613, 13.637], [8.513, 1.479, 12.122], [2.024, 0.194, 13.564], [5.963, 3.427, 12.293], [5.479, 8.54, 14.812], [5.138, 0.858, 12.711], [8.996, 10.12, 16.274], [5.069, 6.955, 12.55], [1.228, 2.898, 14.197], [7.288, 10.425, 15.057], [1.328, 6.364, 12.875], [7.44, 5.216, 13.49], [1.654, 7.454, 15.96], [6.874, 2.498, 18.204], [5.08, 6.543, 18.317], [7.839, 4.933, 15.707]]}, "structure_after_r2SCAN": {"cell_angstrom": [10.5, 10.5, 29.0], "elements": "O O O O O Si Si O Si Si Si Si O O O O O O Si O O O Si O Si Si O Si Si O O O O O O Si O O O O Si O O O O Si Si Si O O O Si Si Si O O O O O O O Si O O O Si O O Si Si O O Hf O O O Hf Hf O O O O Hf O O Hf O O Hf O Hf O O O Hf O O O O O Hf Hf O O O O O O O Hf O O O O O O O Hf Hf Hf Hf O O O O O Hf O O Hf Hf O O Hf Hf O O Hf Hf O Hf Hf O O O O O Dy O Ba O Ba O Dy O O O Dy O Dy Dy O Dy", "tags": "0001110111010010110000111011001110100011000101001010110000100111100011111221121121211121112222111222211222222112111211222111222222121121121112211111111111111111111", "positions_angstrom": [[0.65, 7.372, 8.515], [7.923, 1.244, 8.743], [8.606, 9.774, 5.73], [3.548, 4.338, 13.233], [2.796, 0.316, 11.046], [7.757, 6.953, 9.886], [7.054, 9.508, 6.173], [6.594, 7.881, 10.487], [7.984, 2.827, 9.045], [5.082, 7.958, 11.029], [3.577, 5.791, 7.105], [4.551, 0.58, 11.153], [9.646, 9.429, 8.038], [1.666, 3.479, 5.178], [9.116, 7.813, 10.048], [0.365, 2.667, 7.276], [8.739, 3.3, 14.566], [2.15, 5.875, 11.056], [6.63, 6.561, 6.908], [2.725, 1.775, 6.8], [2.504, 6.864, 6.506], [7.392, 6.573, 8.353], [4.872, 4.259, 15.929], [0.513, 1.532, 11.195], [10.28, 2.893, 14.869], [6.426, 0.661, 8.481], [5.617, 0.383, 9.845], [9.609, 2.47, 11.389], [10.016, 9.482, 6.47], [9.395, 3.806, 5.406], [9.309, 3.006, 9.9], [7.99, 5.644, 10.826], [6.173, 3.294, 15.657], [0.58, 0.2, 6.287], [0.09, 3.715, 16.201], [1.262, 1.297, 7.29], [8.175, 3.65, 7.719], [7.003, 2.709, 5.479], [6.554, 3.285, 9.659], [4.065, 7.314, 9.953], [0.353, 3.848, 6.13], [1.536, 0.612, 8.718], [5.041, 6.431, 7.197], [4.254, 2.22, 10.649], [3.737, 4.37, 6.36], [8.718, 5.32, 12.272], [5.783, 1.675, 5.788], [3.136, 2.977, 5.794], [10.432, 1.28, 14.951], [4.432, 2.27, 5.061], [5.299, 5.538, 15.026], [7.929, 3.869, 6.132], [3.357, 5.842, 10.042], [1.364, 0.406, 10.312], [6.676, 9.743, 7.746], [6.801, 7.912, 6.003], [5.627, 1.62, 7.423], [6.175, 0.134, 5.347], [4.683, 9.391, 11.546], [0.434, 5.36, 6.746], [0.163, 8.031, 6.053], [10.28, 8.543, 9.228], [0.617, 9.41, 10.353], [1.8, 5.905, 14.444], [9.673, 6.476, 12.829], [0.928, 6.899, 6.959], [2.892, 5.455, 8.537], [7.207, 5.324, 6.021], [5.332, 3.374, 10.699], [2.379, 4.392, 14.339], [4.609, 4.867, 10.613], [3.293, 3.806, 15.672], [10.413, 3.172, 18.082], [1.602, 0.594, 21.586], [10.346, 8.699, 23.596], [1.663, 4.315, 18.038], [6.906, 7.954, 17.899], [3.349, 2.01, 22.069], [10.346, 9.761, 19.714], [7.101, 7.413, 16.03], [6.85, 0.64, 23.54], [10.327, 1.804, 19.895], [10.347, 7.259, 22.072], [3.362, 9.806, 19.696], [4.82, 1.751, 17.903], [8.503, 5.522, 19.439], [5.098, 8.373, 21.782], [5.501, 9.444, 18.333], [1.595, 10.875, 19.427], [1.623, 9.477, 17.972], [5.098, 9.847, 23.171], [8.609, 5.845, 21.586], [3.348, 0.641, 23.542], [8.595, 8.371, 21.784], [3.217, 3.057, 18.306], [3.285, 1.8, 19.948], [1.752, 8.74, 13.688], [6.844, 8.699, 23.599], [5.098, 3.125, 21.779], [6.85, 5.89, 23.541], [5.099, 4.596, 23.169], [1.61, 5.712, 19.467], [10.254, 4.511, 19.598], [10.351, 5.89, 23.546], [3.349, 5.892, 23.544], [3.349, 8.701, 23.596], [8.61, 0.593, 21.586], [1.601, 5.844, 21.587], [10.351, 0.639, 23.544], [5.334, 5.208, 12.974], [10.446, 7.012, 19.958], [8.599, 3.122, 21.784], [3.327, 7.014, 19.917], [8.743, 6.907, 18.025], [8.334, 9.513, 18.127], [1.598, 8.372, 21.785], [3.576, 8.588, 16.246], [3.504, 8.365, 18.231], [3.347, 7.261, 22.071], [6.846, 7.26, 22.072], [1.599, 9.846, 23.171], [1.613, 7.02, 17.881], [1.583, 1.799, 17.961], [4.88, 4.356, 17.564], [5.103, 0.598, 21.586], [10.35, 3.449, 23.593], [8.599, 9.845, 23.171], [6.847, 3.451, 23.595], [1.601, 3.122, 21.782], [1.601, 4.595, 23.171], [10.367, 8.279, 18.291], [3.351, 3.45, 23.596], [6.873, 6.999, 19.874], [5.094, 5.62, 19.484], [6.848, 2.012, 22.07], [6.731, 4.39, 19.553], [8.856, 1.618, 17.716], [8.602, 4.596, 23.17], [4.978, 0.508, 19.452], [6.883, 1.41, 19.777], [8.768, 0.515, 19.466], [10.35, 2.009, 22.069], [5.1, 5.846, 21.585], [3.44, 4.459, 19.75], [8.441, 4.332, 17.628], [10.215, 8.614, 16.268], [9.627, 3.953, 12.141], [6.98, 1.901, 13.562], [8.512, 1.572, 12.104], [2.25, 0.766, 13.611], [6.034, 3.502, 12.173], [5.465, 8.909, 14.421], [5.014, 0.946, 12.739], [9.03, 10.467, 16.016], [5.032, 7.057, 12.411], [1.185, 3.316, 13.989], [7.282, 10.704, 14.897], [1.164, 7.066, 12.486], [7.444, 5.341, 13.358], [1.67, 7.84, 15.627], [6.829, 2.85, 17.905], [5.07, 6.934, 17.982], [7.856, 5.306, 15.561]]}, "notes_on_the_results": {"known_limit": "Where our DFT code holds a lanthanide's 4f shell in the core, it uses pslibrary's PAW files with an added f projector. That projector was set by agreement with VASP, so a repeat in VASP isn't wholly independent. "}, "run_times": ["melt and quench of 2 cells with the learned potential PET-MAD, 64 runs (163 atoms): 2,041 to 4,757 s each on 4 vCPUs (AMD EPYC, Intel Xeon).", "r²SCAN relaxation in our DFT code, 128 runs (163 atoms): 119 to 1,450 s each on 16 vCPUs (AMD EPYC, Intel Xeon).", "HSE06 single point in our DFT code, 4 runs (163 atoms): 458 to 1,595 s each on 16 vCPUs (AMD EPYC, Intel Xeon)."]}